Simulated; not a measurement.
{"formula": "ZrNiAl5", "space_group": "P4/mmm", "property": "orbital make-up of the electronic states", "method": {"name": "r²SCAN, with Löwdin's projections of the states", "program": "our DFT code", "known_error": "In our tests on 61 crystals, our DFT code and VASP agreed within 0.05 eV on a centre and 1 point on a share nine times in ten, but another choice of orbitals often changes a share by 10 to 60% of itself, and typically moves a centre by 0.1 eV, or by 0.3 for an early metal's d and 0.7 for a metal's p."}, "notes": ["Our DFT code projects the states on free atoms' orbitals, made orthogonal by Löwdin's method, and our own script averages over energy, so counts and shares are approximate.", "A shell's centre is the mean energy of the middle 80% of its filled states, over all its element's atoms, and its marks are the means around their 10% and 90% points. Its count includes its share of the bonds, so a formally empty shell has one too.", "Energies are from the Fermi level, and states are counted down to −12 eV, or −17 for Zr 4d and Al 3p. A shell may have gaps between its marks, so its centre is a mean and needn't be a level. Weight in a distant band can pull a mark far out, and the centre too.", "Densities of states are of both spins, and are converged to about 5%, except beside narrow peaks and in dips. Those at the Fermi level are averaged over about 0.1 eV, so beside a steep edge they take in its tail.", "The rest of the states lies in shells that aren't named, such as most elements' outer s, or in no orbital, as between the atoms. Most metals' empty p shells aren't projected on, so their neighbours' counts and shares take in part of that weight."], "structure": {"cell": {"a": 4.108, "c": 6.677}, "sites": [["Zr", "1a", 0, 0, 0], ["Ni", "1b", 0, 0, 0.5], ["Al", "1c", 0.5, 0.5, 0], ["Al", "4i", 0, 0.5, 0.3036]], "relaxed_in": "r²SCAN", "starting_structure": "a calculated one from the Alexandria database"}, "values": {"filled_shells": {"Zr 4d": {"electrons_per_atom": 3.5, "centre_eV": -2.82, "lower_mark_eV": -6.0, "upper_mark_eV": -0.6}, "Ni 3d": {"electrons_per_atom": 8.9, "centre_eV": -3.07, "lower_mark_eV": -4.2, "upper_mark_eV": -1.8}, "Al 3p": {"electrons_per_atom": 2.2, "centre_eV": -4.05, "lower_mark_eV": -8.0, "upper_mark_eV": -1.2}}, "states_at_the_fermi_level_per_eV_per_atom": 0.31, "mean_states_per_eV_per_atom_in_ranges_from_the_fermi_level": {"−1.5 to 0 eV": 0.29, "−0.3 to 0 eV": 0.32, "0 to 0.3 eV": 0.33, "0 to 1.5 eV": 0.43}, "shares_at_the_fermi_level_percent": {"Al 3p": 42, "Zr 4d": 28, "Ni 3d": 12, "the rest": 18}, "states_at_the_fermi_level_per_eV_per_atom_of_its_element": {"Zr 4d": 0.61, "Ni 3d": 0.26, "Al 3p": 0.19}}, "ground_state": {"method": "r²SCAN", "program": "our DFT code", "energy_above_hull_meV_per_atom": 21, "magnetic_order": "none"}, "notes_on_the_results": {"notes": ["Within 1.5 eV of the Fermi level the density of states, per eV and atom and averaged over about 0.1 eV, is highest (0.55) at +0.60 eV. Within 1.5 eV of the Fermi level it is lowest (0.23) at −0.80 eV."]}, "run_times": {"this_property": ["Our DFT code, r²SCAN single point with density of states (7 atoms, 486 k-points, 2,560-point k-mesh for the density of states): 25 s on 4 vCPUs (AMD EPYC)."]}}